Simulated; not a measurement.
{"fragment": "Al(CH3)3", "formula": "AlC3H9", "covered_by": "Cl*, 10 in the cell, or 8.6 a nm²", "face": "Al₃Sc(111)", "about": "Part of a network of reactions for the thermal atomic layer deposition of Al3Sc on itself. The slab was cut from the crystal at rev-vdW-DF2's lattice (a = 4.094 Å), and is 7.3 Å thick, with its lowest 50% of atoms held and Al and Sc outermost. In rev-vdW-DF2 it had the lowest surface energy of 9 endings of 5 low-index faces that aren't polar, each in its smallest cell, at chemical potentials midway between those of the film's equilibria with its two neighbouring solids. In rev-vdW-DF2's tests of this slab with Cl, CO and an adatom, a finer k-mesh than the energies' moved an energy of adsorption by up to 0.03 eV (2.3%), a wider cell (where the site was the same) by 0.04 eV (2.8%), and more held layers by 0.11 eV (7.6%), where the percentages are of those energies' mean size.", "method": "Plane-wave PAW DFT in our DFT code. rev-vdW-DF2 made the structures and vibrations, from starts that learned potentials proposed, and r²SCAN+rVV10, optB88-vdW and RPBE are single points on those structures. optB88-vdW is close kin to rev-vdW-DF2, so their agreement shows little. RPBE has no dispersion, so it binds large fragments too weakly, to the slab and to each other. A star marks what is adsorbed. Energies are electronic, with no zero-point energy unless they say so. PET-MAD ran with D3 dispersion. The slab is Al48Sc16, with its lowest 32 atoms held, in a cell of 1.16 nm² by 27.5 Å, with a dipole correction. Its k-mesh is 2×2 shifted for structures and 3×3 shifted for energies, which are extrapolated from a Gaussian smearing of 0.2 eV. Each energy had a search for lower electronic states. rev-vdW-DF2's also tested for a magnet, and the other methods have spin only where it found one. In a bond or a structure the slab's atoms are marked (s) and the layer's (l), and z is from the slab's highest atom under the layer alone. Atoms count as bonded within 1.22 times the sum of their covalent radii plus 0.1 Å, and hollows of different stacking aren't told apart. Wavenumbers are with the slab held still, so by the reduced mass the stretch of a bond to one of its atoms is too low, by up to about half where that atom is much the lighter. The layer is held still too, so the stretch of a heavy atom's bond to one of its light atoms can be several times too low. The layer's copies are spectators, and whatever the equation names is added to them. Every structure has that same count, which stay whole on the slab but are arranged anew, and its energy is taken against the layer alone, as its own search arranged it, which needn't be the lowest way. What is added can squeeze the spectators into the rest of a small cell, which can cost more than on a wide face at this coverage. Only a metal atom that is added, bare or in a complex, may bond to spectators, and not if one of its ligands is their like. Any other bond to one counts as another species, and so as another step. Whether such a layer would form, or last at a process's temperature, isn't tested here.", "the_layer_alone_in_rev-vdW-DF2": {"copies_by_their_bonds": {"Cl to 1 Al and 1 Sc": 10}}, "known_errors": ["Against 9 binding energies of H, O and small molecules on Ru, Rh and Ir, derived from measurements, the mean absolute error was 0.33 eV (29% of the mean size) in rev-vdW-DF2, 0.49 (43%) in r²SCAN+rVV10, 0.33 (29%) in optB88-vdW and 0.29 (25%) in RPBE. In rev-vdW-DF2, all of them were too strong. RPBE's error is mostly that of NH₃ and two alkanes, which it binds too weakly or not at all. In rev-vdW-DF2, 7 differences between them of over 0.2 eV (0.61 on average) were 25% off, and 100% had the right sign. So rev-vdW-DF2 missed our pass mark (0.2 eV and 25%, with differences under 50% off and 85% right in sign). Trends between faces are barely tested. No measured case had a halogen, a precursor or a large ligand, or was on Mo or a compound.", "In all 26 whole reactions that were checked against tabulated enthalpies (of metal halides, carbonyls and RuO₄), all four methods put the way from the gaseous precursor to the film too far uphill, by a mean 1.6 to 1.9 eV a molecule (47% to 57% of the mean size). Their spread doesn't show this error, and how it's shared among the steps is unknown.", "That check is of clean faces. Among spectators only two values were checked, water's binding among O on Ru and CO's barrier to burning among O on Rh (with 0.44 of a layer, against the measured 0.5), and the mean absolute error was 0.18 eV (20% of the mean size) in rev-vdW-DF2, 0.33 (37%) in r²SCAN+rVV10, 0.18 (21%) in optB88-vdW and 0.27 (30%) in RPBE. These are too few for a pass.", "A lower arrangement may exist. A fragment that is no step's reactant has seldom had such a start.", "Of 161 random states and tops on covered faces, a search twice as long from another seed found one lower by over 0.1 eV for 29 (18%), by 1.12 eV at most, and only a higher one for 25. It found one for 1 of the 2 that had none.", "In 14 random cases with no spin in the narrower cells, VASP's r²SCAN+rVV10 gave the saddles' heights over their two ends within 0.008 eV of this program's on average (1.0% of their mean size), and 0.04 eV at worst."], "search": "The learned potential PET-MAD relaxed 56 starts, and then 32 changes to the lowest. The starts brought the free molecule down onto the layer or into a hole in it, or took its poses from the clean face, so a lower form may lie behind a barrier. Some were set aside, as one of the slab's atoms left its site (1 start). Another learned potential relaxed the lowest again. DFT relaxed 4 of the proposed structures.", "reaction": "Al(CH3)3(g) → Al(CH3)3*", "its_energy_eV": {"covered": {"rev-vdW-DF2": -0.54, "r²SCAN+rVV10": -0.6, "optB88-vdW": -0.68, "RPBE": 0.47, "range": "1.15 eV, 201% of their mean size (0.14 eV without RPBE)", "signs": "differ, but only by RPBE's"}, "clean": {"rev-vdW-DF2": -1.07, "r²SCAN+rVV10": -1.15, "optB88-vdW": -1.11, "RPBE": -0.2}}, "rise_from_the_clean_face_eV": {"rev-vdW-DF2": 0.53, "r²SCAN+rVV10": 0.55, "optB88-vdW": 0.43, "RPBE": 0.67, "range": "0.24 eV, 44% of their mean size (0.12 eV without RPBE)", "signs": "agree"}, "in_rev-vdW-DF2": {"bonded": "it lies clear of the slab; Al to a spectator's Cl", "bonded_on_the_clean_face": "Al to 2 Al and 1 Sc; C to 1 Sc; H to 1 Sc", "bonds_to_the_slab_Å": "none, and the nearest contact is 3.04 Å", "own_bonds_Å": {"Al1–C2": 1.97, "Al1–C6": 1.98, "Al1–C10": 1.98}, "bader_charge_e": -0.0, "bader_charges_e": {"Al1": 2.26, "C2": -0.71, "C6": -0.7, "C10": -0.7}, "work_function_eV": {"the_layer_alone": 5.17, "with_it": 5.21}, "wavenumbers_cm-1": "25 50 67 71 99 106 112 151 163 182 198 206 504 548 553 569 615 635 679 721 725 1169 1171 1183 1384 1389 1390 1399 1402 1406 2894 2899 2922 2958 2960 2985 2999 3001 3001", "to_the_nearest_spectators_Å": ["Al1–Cl(l) 2.80", "H8–Cl(l) 3.02", "H8–Cl(l) 3.25"], "structure_Å": "Al1 0.00 0.00 4.12; C2 0.92 1.32 5.25; H3 0.82 1.06 6.32; H4 2.00 1.38 5.03; H5 0.50 2.34 5.13; C6 -1.94 0.13 3.78; H7 -2.49 -0.67 4.30; H8 -2.18 0.01 2.70; H9 -2.38 1.09 4.09; C10 0.87 -1.73 3.70; H11 0.31 -2.56 4.15; H12 0.88 -1.93 2.61; H13 1.91 -1.79 4.05; Cl(l) 0.78 1.50 1.88; Cl(l) -1.87 -2.80 1.65; Cl(l) -4.91 1.48 1.74"}, "notes": ["Al(CH3)3* is bound differently on the clean face (Al to 2 Al and 1 Sc; C to 1 Sc; H to 1 Sc), so the two faces' values are of unlike states."], "run_times": ["a search for a fragment's layers with the learned potential PET-MAD (80 atoms): 886 s on 16 vCPUs (AMD EPYC).", "anneals by molecular dynamics, and relaxations with a learned potential, and not DFT (74 atoms): 28 s on one shared H100.", "relaxations with a learned potential, and not DFT, 2 runs (74 to 87 atoms): 1 to 2 s each on one shared H100.", "rev-vdW-DF2 relaxation of a slab in our DFT code, 8 runs (74 to 87 atoms): 23 to 301 s each on 16 vCPUs (AMD EPYC, Intel Xeon).", "rev-vdW-DF2 single point on a slab in our DFT code, with a search for lower electronic states, 4 runs (74 to 87 atoms): 20 to 259 s each on 16 vCPUs (AMD EPYC).", "a search for a fragment's poses with the learned potential PET-MAD (77 atoms): 816 s on 16 vCPUs (AMD EPYC).", "a search for a fragment's poses among spectators with the learned potential PET-MAD (87 atoms): 622 s on 16 vCPUs (Intel Xeon).", "r²SCAN+rVV10 single point on a slab in our DFT code, with a search for lower electronic states, 2 runs (74 to 87 atoms): 126 to 212 s each on 16 vCPUs (Intel Xeon).", "optB88-vdW single point on a slab in our DFT code, with a search for lower electronic states, 2 runs (74 to 87 atoms): 42 to 71 s each on 16 vCPUs (AMD EPYC, Intel Xeon).", "RPBE single point on a slab in our DFT code, with a search for lower electronic states, 2 runs (74 to 87 atoms): 27 to 29 s each on 16 vCPUs (AMD EPYC, Intel Xeon).", "rev-vdW-DF2 force constants of an adsorbate by finite differences in our DFT code, 3 runs (87 atoms): 241 to 832 s each on 16 vCPUs (AMD EPYC, Intel Xeon)."]}